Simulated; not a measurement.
{"formula": "BaTeO4", "space_group": "I4_1/a", "property": "relaxed structure and formation energy", "method": {"name": "r²SCAN", "program": "our DFT code", "known_error": "On oxides and halides in our tests, it missed measured formation enthalpies by 0.07 eV per atom and volumes by 1% on average. Its competing phases and elements may have used any of our builds. Put on one zero, their energies agreed within 0.13 meV per atom in nine of ten, but about one magnetic run in fifty ended in another state."}, "notes": ["A learned potential took the relaxation's first steps, and DFT finished it. No distortion of lower symmetry was looked for, except any that an order of spins or orbitals brings, so the crystal may be unstable against one.", "The values with spin–orbit coupling rest on a further run, with no atom moved. All the others leave it out. In our tests on six compounds, our DFT code and VASP differed by 0.01 eV per atom on average in the coupling's effect on the formation energy.", "The hull is built from a list of measured and predicted phases of these elements, in the same method. Most of those were relaxed by a learned potential and then loosely by DFT, which in a few left the potential's cell as it was.", "The formation energy is relative to bcc Ba, trigonal Te and O₂ molecules.", "The gap in r²SCAN is typically 20 to 30% too narrow, by our tests."], "values": {"formation_energy_eV_per_atom": -1.892, "energy_above_hull_meV_per_atom": 56, "cohesive_energy_eV_per_atom": 4.5, "band_gap_eV": 3.42, "gap_is_direct": true, "least_direct_gap_eV": 3.42, "density_g_per_cm3": 5.34, "volume_Å3_per_atom": 17.04, "magnetic_order": "none", "formation_energy_with_spin_orbit_eV_per_atom": -1.882, "band_gap_with_spin_orbit_eV": 3.42, "least_direct_gap_with_spin_orbit_eV": 3.42, "dimensions_of_bonding": 3, "is_polar": false, "nearest_neighbours_Å": {"Te–O": 1.82, "Ba–O": 2.75}, "neighbours": {"Ba": "8 O (4 at 2.75 and 4 at 2.77 Å) [BaO₈ triangular dodecahedron]", "Te": "4 O at 1.82 Å [TeO₄ tetrahedron]", "O": "1 Te at 1.82 Å and 2 Ba at 2.75 and 2.77 Å"}, "lowest_mixture_of_other_formulas": [{"formula": "Ba3Te2O9", "space_group": "P6_3/mmc", "share_of_atoms": 0.583, "formation_energy_eV_per_atom": -2.157, "structure_is_from": "the Materials Project"}, {"formula": "BaTe2O7", "space_group": "P2/c", "share_of_atoms": 0.417, "formation_energy_eV_per_atom": -1.552, "structure_is_from": "our own calculations"}], "energy_above_that_mixture_meV_per_atom": 12}, "measured": ["Measured on BaTeO4 (P21/c): volume 16.71 Å³/atom (295 K, diffraction)."], "structure": {"origin_choice": 2, "cell": {"a": 5.698, "c": 12.598}, "sites": [["Ba", "4a", 0, 0.25, 0.125], ["Te", "4b", 0, 0.25, 0.625], ["O", "16f", 0.1354, 0.0192, 0.7044]], "relaxed_in": "r²SCAN", "before_relaxation": {"source": "a calculated one from the Open Quantum Materials Database", "space_group": "I4_1/a", "origin_choice": 2, "cell": {"a": 5.646, "c": 12.631}, "sites": [["Ba", "4a", 0, 0.25, 0.125], ["Te", "4b", 0, 0.25, 0.625], ["O", "16f", 0.137, 0.0153, 0.7052]]}}, "notes_on_the_results": {"notes": ["Through its 8 O, Ba shares edges with 4 Ba, and corners with 8 Te. Through its 4 O, Te shares corners with 8 Ba.", "The crystal lies 56 meV per atom above another structure of this formula, one from the Materials Project in space group Pbcn. That structure has a formation energy of −1.948 eV per atom and 17.2 Å³ per atom, and is listed with 24 atoms in its primitive cell. On its own mesh of k-points, that structure's gap is 3.1 eV in r²SCAN.", "No moments survive from a start with parallel spins.", "The band gap is direct, at Γ."]}, "run_times": {"relaxation_and_ground_state": ["The learned potential PET-MAD, first guess at the structure, which DFT may not use (12 atoms): 10 s on 4 vCPUs (Intel Xeon).", "Our DFT code, r²SCAN single point, 3 runs (12 atoms): from 8 s (32 k-points) to 19 s (4×4×4 k-mesh, spin-polarised) on 4 vCPUs (Intel Xeon), summing to 45 s.", "Our DFT code, r²SCAN relaxation (12 atoms, 4×4×4 k-mesh, 5 steps): 14 s on 4 vCPUs (Intel Xeon).", "Our DFT code, r²SCAN single point with band energies, 2 runs (12 atoms, 4×4×4 k-mesh): 8 s (bands at 3 k-points) and 17 s (bands at 44 k-points) on 4 vCPUs (Intel Xeon).", "Our DFT code, r²SCAN+SOC single point with band energies (12 atoms, 32 k-points, bands at 8 k-points): 6 s on 16 vCPUs (AMD EPYC).", "Together these used 7.9 vCPU-minutes."]}}